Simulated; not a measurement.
{"formula": "Y2Co3CuGe4", "space_group": "P-4m2", "property": "Bader charges", "method": {"name": "r²SCAN, with Bader's analysis of the density", "program": "our DFT code", "known_error": "In our tests on over 100 crystals, our DFT code's and VASP's mean charges of an element differed by 0.01 e in the median, and by about 0.3 e at most, in perchlorates, where our DFT code's match a calculation with all the electrons."}, "notes": ["Sites are numbered by element in the order of the structure's list, and are given only where an element's atoms differ by 0.05 e or more.", "A Bader charge is not an oxidation state: in a salt it's usually smaller, and in an alloy it also counts how the atoms share the space.", "Our own script averages the atoms' charges, and gives any maximum of the density on a bond between two like atoms of a non-metal or metalloid to those atoms.", "Electrons between the atoms, as in an electride, count as an atom's unless the density has a maximum there.", "The remaining notes are on the crystal's structure and ground state.", "r²SCAN puts the magnetic metals Cr, Fe and Co too low in energy beside many of their compounds, so one that has been made can seem unstable, most of all where that element is among its competing phases.", "r²SCAN can give a metal moments that are too large, or that the real one lacks, and can choose the wrong order."], "structure": {"cell": {"a": 4.058, "c": 9.685}, "sites": [["Y", "2g", 0, 0.5, 0.2543], ["Co", "1a", 0, 0, 0], ["Co", "2g", 0, 0.5, 0.6212], ["Cu", "1b", 0.5, 0.5, 0], ["Ge", "1c", 0.5, 0.5, 0.5], ["Ge", "1d", 0, 0, 0.5], ["Ge", "2g", 0, 0.5, 0.8587]], "relaxed_in": "r²SCAN", "starting_structure": "a calculated one from the Alexandria database"}, "values": {"mean_charges_e": {"Y": 1.74, "Co": -0.46, "Cu": -0.25, "Ge": -0.46}, "charges_of_unlike_sites_e": {"Co1": -0.16, "Co2": -0.61, "Ge1": -0.25, "Ge2": -0.26, "Ge3": -0.67}, "mean_basin_volumes_Å3": {"Y": 14.9, "Co": 14.5, "Cu": 14.4, "Ge": 17.9}}, "ground_state": {"method": "r²SCAN", "program": "our DFT code", "energy_above_hull_meV_per_atom": 59, "magnetic_order": "antiferromagnetic"}, "run_times": {"this_property": ["Our DFT code, r²SCAN single point with Bader charges (20 atoms, 294 k-points, spin-polarised): 1.9 min on 16 vCPUs (AMD EPYC)."]}}